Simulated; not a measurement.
{"material": "amorphous Ge₃₈As₃₂S₃₀", "family": "infrared chalcogenide glasses", "design": {"base": "Ge", "second": "S", "second_percent": 30, "third": "As", "third_percent": 32, "fourth": null, "fourth_percent": 0}, "nominal_atomic_percent": {"As": 32.0, "Ge": 38.0, "S": 30.0}, "method": "One cell of this glass, which learned potentials quenched from the melt and DFT then relaxed. One cell's values scatter about the glass's. The melts were cooled under a load, which was chosen to bring six trial glasses near their measured densities. So fast a quench leaves more disorder than a real glass has, and the composition may really crystallise or unmix. VASP then calculated the cells in r²SCAN+rVV10 at one k-point, without spin. A cell counts as relaxed if no force is over 0.15 eV/Å. A learned potential proposes how the ions follow a strain or a field, and directions in which it slides are pinned. That can leave one cell's modulus a fifth too high. The moduli are Voigt's averages, an upper bound. Neighbours are counted within 0.4 Å of the sum of their covalent radii but not across four-membered rings, and their means are over the atoms. The mean bond length averages each kind of bond's median. The formation energy is from the elements' crystals and molecules, whose runs had their own cutoff and k-meshes, with no correction. The electrons' responses are plain r²SCAN's. The spectrum is of independent electrons on a finer mesh, with the empty bands raised by HSE06's shift. Tauc's line is fitted where α is 100,000 to 400,000 per cm. The index is at 1550 nm, from that spectrum alone. The index leaves out the defects' absorption, below the Tauc gap or under 0.25 eV in r²SCAN. A nearly gapless cell's index can be a fifth from the others'.", "check_against_measurements": {"summary": "Against measurements on chalcogenide films and glasses, this method's mean error, and its root-mean-square error in a change, were: density 3% low and 4% (32 cases, and 1 with no value); Young's modulus 14% low and 20% (32 cases); index 7% high and 11% (18 cases); dielectric constant κ 4% high and 24% (8 cases, and 2 with no value); Tauc gap 22% low and 29% (27 cases). Over amorphous materials of all sorts, they were 1% high and 2% for 50 bond lengths, and 1% high and 13% for 53 coordination numbers. Between like materials the Tauc gap did no better than predicting no change. There were too few cases to judge dielectric constant κ. No formation energy or thermal conductivity was compared.", "properties": {"density": {"bar": "met", "least_change_taken_as_resolved": "10%"}, "Young's modulus": {"bar": "missed, with an error in a change of 20%, against a bar of 13% and 44% for predicting no change", "least_change_taken_as_resolved": "22%"}, "refractive index": {"bar": "missed, with an error in a change of 11%, against a bar of 3.5% and 22% for predicting no change", "least_change_taken_as_resolved": "13%"}, "mean bond length": {"bar": "missed, with an error in a change of 2.7% among films, against a bar of 2% and 22% for predicting no change", "least_change_taken_as_resolved": "4%"}, "mean coordination number": {"bar": "missed, with an error in a change of 13% (15% among films), against a bar of 10% and 69% for predicting no change", "least_change_taken_as_resolved": "17%"}}, "failed": {"Tauc gap, between like materials": "an error in a change of 29%, against a bar of 9% and 24% for predicting no change"}}, "atoms_in_the_cell": {"As": 32, "Ge": 38, "S": 30}, "density_g_per_cm3": 4.187, "youngs_modulus_gpa": 40.157, "mean_coordination": 3.1, "mean_bond_length_angstrom": 2.412, "formation_energy_ev_per_atom": -0.051, "static_dielectric_constant": 17.568, "refractive_index": 3.722, "tauc_gap_ev": 0.8, "bulk_modulus_gpa": 26.413, "shear_modulus_gpa": 16.106, "electronic_dielectric_constant": 12.352, "hse06_gap_between_levels_at_gamma_ev": 0.859, "failures": [], "structure_from_the_learned_potential": {"cubic_cell_side_angstrom": 13.457, "positions_angstrom": {"As": [[5.667, 8.963, 9.112], [0.368, 3.498, 8.87], [11.483, 7.046, 6.096], [8.014, 3.436, 1.284], [12.464, 1.473, 3.866], [10.636, 0.345, 2.553], [6.878, 2.541, 12.689], [13.126, 9.305, 9.11], [4.854, 10.291, 5.573], [5.113, 8.323, 2.645], [1.031, 6.167, 7.289], [11.331, 6.266, 9.624], [7.703, 13.062, 5.662], [0.297, 13.089, 0.091], [9.934, 3.72, 5.863], [9.128, 5.64, 0.745], [11.529, 12.261, 0.834], [1.182, 12.068, 2.866], [2.447, 10.487, 4.255], [4.714, 7.818, 5.95], [1.835, 0.702, 6.636], [13.406, 8.269, 2.156], [0.236, 8.15, 6.158], [11.295, 5.253, 4.385], [11.584, 4.312, 8.199], [3.515, 8.128, 9.943], [3.607, 6.83, 3.937], [3.668, 10.25, 2.149], [0.278, 6.93, 9.587], [11.498, 5.069, 11.801], [12.572, 10.785, 2.575], [7.363, 4.487, 11.266]], "Ge": [[0.711, 10.779, 12.785], [5.908, 3.174, 6.1], [12.363, 9.774, 11.421], [9.284, 6.225, 3.156], [1.826, 9.126, 0.871], [3.405, 3.384, 2.536], [13.078, 3.273, 11.193], [7.219, 1.753, 4.477], [4.984, 7.725, 0.237], [8.374, 9.23, 5.995], [11.309, 1.59, 6.064], [11.233, 11.247, 4.719], [7.084, 10.87, 4.71], [10.2, 2.262, 0.956], [0.402, 13.182, 4.876], [4.539, 3.164, 13.175], [6.182, 6.14, 9.36], [2.019, 9.982, 9.435], [7.382, 12.461, 11.494], [7.198, 6.466, 12.888], [10.482, 8.922, 4.931], [5.006, 11.058, 7.915], [9.728, 3.536, 11.184], [9.733, 9.395, 13.055], [9.974, 11.604, 8.566], [6.797, 9.881, 11.139], [4.014, 2.274, 4.687], [2.981, 3.465, 11.122], [10.048, 12.845, 6.283], [3.302, 6.901, 7.859], [6.467, 13.164, 7.782], [1.481, 8.206, 4.054], [7.151, 7.086, 6.044], [13.2, 1.336, 7.848], [0.399, 2.796, 1.259], [5.209, 12.967, 2.222], [0.098, 0.827, 11.339], [3.666, 13.021, 12.258]], "S": [[10.038, 2.894, 9.045], [8.235, 13.115, 9.321], [2.757, 7.4, 13.223], [4.455, 5.05, 8.204], [3.405, 1.675, 1.034], [6.74, 1.263, 2.369], [2.445, 11.052, 11.402], [7.846, 5.89, 7.777], [8.243, 8.024, 11.509], [1.223, 4.072, 12.556], [1.987, 2.694, 5.643], [5.276, 12.945, 10.634], [2.377, 1.104, 10.837], [7.285, 5.826, 4.189], [4.782, 4.734, 1.353], [8.434, 9.861, 8.109], [7.011, 11.239, 2.591], [2.75, 11.44, 7.949], [9.711, 8.42, 2.895], [11.735, 3.879, 1.242], [5.48, 9.817, 12.968], [5.484, 1.679, 7.883], [1.396, 4.383, 2.594], [12.769, 13.259, 9.483], [4.113, 13.446, 4.306], [12.984, 11.501, 6.115], [11.668, 8.094, 12.694], [10.167, 1.563, 12.242], [10.429, 10.885, 11.316], [9.204, 2.711, 3.964]]}}, "structure_relaxed_by_dft": {"cubic_cell_side_angstrom": 13.438, "positions_angstrom": {"As": [[5.728, 8.966, 9.08], [0.273, 3.554, 8.817], [11.44, 7.024, 6.055], [7.956, 3.416, 1.322], [12.416, 1.524, 3.827], [10.597, 0.313, 2.558], [6.853, 2.395, 12.735], [13.187, 9.261, 9.164], [4.832, 10.151, 5.551], [5.08, 8.32, 2.635], [1.04, 6.147, 7.318], [11.275, 6.336, 9.701], [7.676, 13.02, 5.623], [0.249, 13.14, 0.137], [9.895, 3.716, 5.838], [9.088, 5.59, 0.704], [11.467, 12.213, 0.81], [1.267, 12.201, 2.774], [2.493, 10.632, 4.258], [4.696, 7.687, 5.92], [1.849, 0.739, 6.645], [13.313, 8.428, 2.289], [0.203, 8.133, 6.208], [11.295, 5.237, 4.352], [11.461, 4.409, 8.203], [3.616, 8.101, 9.957], [3.491, 6.837, 3.885], [3.639, 10.254, 2.127], [0.29, 6.876, 9.668], [11.447, 5.074, 11.831], [12.655, 10.895, 2.592], [7.241, 4.362, 11.285]], "Ge": [[0.714, 10.824, 12.79], [5.989, 3.215, 6.13], [12.355, 9.756, 11.45], [9.283, 6.197, 3.109], [1.767, 9.166, 0.893], [3.326, 3.402, 2.541], [13.049, 3.306, 11.152], [7.173, 1.728, 4.439], [4.929, 7.728, 0.213], [8.356, 9.194, 6.015], [11.291, 1.61, 6.043], [11.281, 11.206, 4.762], [7.064, 10.827, 4.725], [10.143, 2.226, 0.951], [0.442, 13.268, 4.817], [4.504, 3.041, 13.155], [6.267, 6.116, 9.352], [2.103, 9.948, 9.502], [7.329, 12.494, 11.428], [7.116, 6.405, 12.861], [10.436, 8.874, 4.87], [5.025, 11.034, 7.865], [9.666, 3.54, 11.201], [9.639, 9.364, 13.043], [10.065, 11.606, 8.552], [6.874, 9.841, 11.126], [4.085, 2.365, 4.682], [3.01, 3.432, 11.075], [10.038, 12.848, 6.247], [3.307, 6.871, 7.877], [6.46, 13.141, 7.742], [1.504, 8.357, 4.169], [7.161, 7.017, 6.037], [13.157, 1.366, 7.807], [0.346, 2.789, 1.183], [5.173, 12.938, 2.188], [0.029, 0.86, 11.316], [3.657, 13.072, 12.126]], "S": [[9.979, 2.928, 9.057], [8.235, 13.11, 9.256], [2.664, 7.446, 13.195], [4.494, 5.027, 8.244], [3.299, 1.639, 1.094], [6.854, 1.11, 2.312], [2.548, 10.989, 11.501], [7.951, 5.872, 7.785], [8.227, 7.94, 11.48], [1.249, 4.094, 12.5], [2.103, 2.781, 5.775], [5.24, 12.835, 10.473], [2.314, 1.094, 10.71], [7.278, 5.83, 4.11], [4.684, 4.708, 1.264], [8.737, 9.681, 8.154], [7.028, 11.122, 2.596], [2.787, 11.425, 8.001], [9.68, 8.389, 2.81], [11.68, 3.849, 1.222], [5.588, 9.796, 12.98], [5.408, 1.646, 7.831], [1.298, 4.344, 2.611], [12.71, 13.267, 9.446], [4.088, 0.074, 4.282], [13.1, 11.499, 6.04], [11.653, 8.136, 12.815], [10.112, 1.534, 12.218], [10.376, 10.792, 11.236], [9.206, 2.646, 3.952]]}}, "run_times": ["melt and quench on a learned NEP in LAMMPS, and an anneal on PET-MAD-S 1.6, 6 runs (100 atoms): 1,149 to 1,440 s each on 4 vCPUs (AMD EPYC).", "r²SCAN+rVV10 relaxation in VASP, 6 runs (100 atoms): 697 to 1,115 s each on 16 vCPUs (AMD EPYC, Intel Xeon).", "r²SCAN response to a field in VASP, 3 runs (100 atoms): 2,034 to 5,956 s each on 16 vCPUs (AMD EPYC, Intel Xeon).", "r²SCAN+rVV10 force constants in VASP, 3 runs (100 atoms): 441 to 682 s each on 16 vCPUs (AMD EPYC).", "r²SCAN+rVV10 elastic constants in VASP, 6 runs (100 atoms): 601 to 1,083 s each on 16 vCPUs (AMD EPYC, Intel Xeon).", "HSE06 levels in VASP, 4 runs (100 atoms): 156 to 202 s each on 16 vCPUs (AMD EPYC, Intel Xeon).", "r²SCAN optical spectrum in VASP, 4 runs (100 atoms): 513 to 883 s each on 16 vCPUs (AMD EPYC).", "r²SCAN response to a field in VASP, with no result: 119 s on 16 vCPUs (AMD EPYC)."]}